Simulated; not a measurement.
{"material": "amorphous SiO₂/largely crystalline HfO₂ with an oxide layer of 75% Nb and 25% Ta", "family": "dipole layers between amorphous silica and largely crystalline hafnia", "design": {"dopant": "Ta", "codopant": "Nb", "share": 75}, "added_cations_1e14_per_cm2": {"Nb": 5.44, "Ta": 1.81}, "method": "Learned potentials made this structure. NEP89 quenched the two films, and PET-MAD relaxed them, and then, with every mass set to 25 u, melted the middle of the stack at 5000 K, held it at 3200 K for 4.5 ps, cooled it to 1400 K in 9 ps and then to 100 K, and relaxed it. r²SCAN at 500 eV (PAW, Γ point, dipole correction) then relaxed it for up to 12 steps, towards 0.12 eV/Å. Atoms tagged 0 stayed where the potentials put them, and those tagged 2 moved as one body. The undoped stacks' and crystalline oxides' values were calculated beforehand in the DFT code, with the same PAW files. A threshold shift is the vacuum step of a blank, which is the same stack with a layer of HfO₂, less this stack's.", "check_against_measurements": "This method missed its check: for six elements, differences between mean shifts were 0.32 V off, where 0.25 was allowed and predicting no change gives 0.44. That supports a large change's direction, and not its size. The other quantities are unchecked. No measured shift was compared for Nb.", "limits": "There is no silicon channel, gate metal or fixed charge, and the layer was put at the interface by hand. The potentials have no explicit long-range electrostatics. PET-MAD's energies favour large dipoles more than r²SCAN's do, so it probably exaggerates differences between layers. The slab's free faces can set its gap. The melt's height is fixed by an assumed volume for each oxide, which the added thickness mostly repeats.", "note": "This is one small glass. Its step scatters from glass to glass by 0.6 to 1.2 V, depending on the layer, so only the mean of many is a prediction. A state's shares are as the DFT code divides it among the atoms, and another division would give other shares.", "zero_of_the_shifts": "The blank only adds HfO₂ to HfO₂, which should shift nothing, yet its vacuum step lies 0.26 ± 0.05 V from that of the stack with no layer, for an unknown cause. So the zero of these shifts is unsure by about that much, and those from the blank were mostly more negative than the measured ones.", "threshold_shift_of_all_cells_V": {"mean": -0.292, "standard_error": 0.065, "cells": 128, "mean_from_the_stack_with_no_layer": -0.027}, "r2SCAN": {"vacuum_step_hafnia_less_silica_eV": -0.716, "slab_gap_eV": 2.611, "highest_filled_state_shares": {"O": 0.96, "Si": 0.0, "Hf": 0.02, "Nb": 0.01, "Ta": 0.01}, "lowest_empty_state_shares": {"O": 0.3, "Si": 0.03, "Hf": 0.0, "Nb": 0.67, "Ta": 0.0}, "threshold_shift_V": -1.113, "largest_force_left_eV_per_angstrom": 0.088, "dopants": {"Nb": {"effective_coordination_number": 4.74, "oxygen_bond_angstrom": 1.917, "share_of_its_oxygens_on_Si": 0.38, "share_of_its_oxygens_on_Hf": 0.48}, "Ta": {"effective_coordination_number": 4.7, "oxygen_bond_angstrom": 1.918, "share_of_its_oxygens_on_Si": 0.2, "share_of_its_oxygens_on_Hf": 0.5}}, "Si_O_Si_bridges": 41, "oxygens_on_one_Si": 14, "O_O_bonds": 0}, "structure_from_the_learned_potentials": {"cell_angstrom": [10.5, 10.5, 30.0], "elements": "O O Si O O Si O O O O Si Si O Si O O Si Si Si O Si O O O Si Si O O O O Si Si O O O O Si O O O O O Si O Si Si O Si O O O O Si O O O O O O O O Si O Si Si Si O O Si O O O O O Hf O O O O O O Hf Hf Hf Hf O Hf Hf O O O O O O O Hf O Hf O O O O O O Hf O Hf Hf O O Hf O Hf O O O O O Hf Hf Hf O O Hf O O O Hf O O O Hf Hf O O Hf O O O O Hf Hf O O Nb O O O O O O O Nb O Nb Nb O O O Nb O O O O Ta Ta O O Nb O O O", "tags": "1001110011011110011100101001010001101000000101000011000101100111111101012112212121111221111122222121122112221122212211111111222211122122121122221111111111111111111111111111", "positions_angstrom": [[2.124, 3.593, 12.317], [4.109, 6.675, 7.512], [1.584, 4.051, 8.035], [8.252, 1.257, 11.478], [7.186, 6.085, 11.188], [1.812, 2.982, 10.844], [2.352, 7.379, 5.759], [8.678, 5.124, 7.652], [3.034, 1.988, 10.32], [0.327, 2.236, 10.991], [1.629, 8.667, 6.479], [5.402, 8.627, 13.227], [1.217, 6.826, 17.357], [1.383, 9.032, 9.538], [2.845, 0.579, 14.094], [1.655, 8.47, 8.106], [7.398, 9.168, 8.568], [2.24, 4.189, 13.84], [7.7, 10.207, 11.552], [3.814, 2.539, 17.309], [3.836, 0.393, 6.337], [2.869, 3.189, 7.567], [9.297, 2.509, 20.926], [0.127, 3.354, 7.871], [3.863, 8.563, 10.92], [7.943, 5.652, 6.288], [7.91, 9.407, 5.468], [10.39, 8.749, 10.103], [6.96, 10.434, 7.648], [2.306, 8.192, 10.584], [5.672, 6.67, 7.932], [6.789, 10.482, 6.027], [5.194, 10.15, 5.787], [4.172, 9.982, 10.174], [0.601, 9.828, 17.251], [5.534, 3.272, 6.693], [1.604, 10.09, 14.153], [0.074, 8.82, 5.991], [6.182, 8.06, 8.628], [6.534, 6.389, 6.6], [7.602, 4.289, 5.416], [2.514, 9.981, 6.085], [3.943, 3.288, 6.338], [3.691, 4.99, 13.876], [9.007, 8.393, 6.194], [10.334, 0.467, 16.368], [3.984, 0.674, 7.942], [2.973, 6.073, 6.506], [8.116, 2.613, 7.319], [3.692, 1.853, 5.583], [9.776, 6.651, 12.17], [1.72, 4.139, 9.684], [9.042, 3.619, 8.167], [3.614, 4.779, 5.684], [7.008, 1.477, 5.383], [4.814, 7.328, 10.493], [8.846, 6.849, 5.641], [7.192, 1.122, 14.766], [8.756, 3.294, 9.733], [8.65, 8.45, 7.792], [5.913, 5.393, 8.9], [3.28, 0.639, 9.434], [6.468, 4.54, 13.388], [9.225, 2.555, 11.112], [5.072, 5.38, 13.109], [5.709, 5.939, 10.49], [3.952, 8.781, 12.514], [4.824, 5.04, 11.509], [7.038, 2.917, 6.153], [7.747, 9.68, 10.032], [1.665, 5.462, 7.257], [3.829, 7.939, 16.716], [0.561, 6.033, 24.611], [9.793, 7.845, 19.056], [2.819, 4.486, 20.497], [8.202, 7.774, 22.602], [5.481, 0.778, 22.797], [3.857, 2.588, 20.806], [8.246, 2.522, 24.556], [3.395, 0.022, 16.601], [0.556, 2.533, 24.616], [4.51, 9.509, 17.975], [2.969, 7.908, 20.476], [0.031, 5.86, 18.858], [5.534, 6.04, 19.29], [0.554, 9.535, 24.617], [6.954, 4.273, 24.184], [8.197, 7.795, 20.408], [7.072, 9.408, 20.062], [6.567, 2.373, 17.232], [1.08, 9.486, 12.709], [9.482, 5.638, 16.839], [8.202, 4.271, 22.598], [8.246, 9.519, 24.562], [5.481, 4.278, 22.794], [1.704, 7.784, 24.188], [0.231, 0.781, 22.8], [3.004, 0.639, 20.522], [2.951, 7.79, 22.601], [4.079, 4.537, 18.967], [8.83, 9.398, 12.44], [8.201, 0.77, 22.604], [5.481, 7.782, 22.796], [9.216, 4.078, 18.937], [5.16, 2.709, 18.838], [0.229, 7.783, 22.801], [4.366, 2.529, 23.083], [6.952, 7.774, 24.187], [7.115, 6.84, 18.104], [0.867, 4.12, 17.849], [1.702, 0.783, 24.191], [8.251, 6.018, 24.557], [9.617, 2.528, 23.085], [6.731, 2.197, 20.284], [5.805, 2.527, 24.611], [2.997, 9.535, 24.561], [5.024, 2.452, 14.895], [4.457, 0.709, 19.105], [7.936, 4.168, 20.47], [0.313, 9.71, 19.381], [0.076, 3.984, 15.975], [9.407, 0.803, 19.053], [0.091, 1.982, 16.962], [7.964, 0.653, 20.49], [2.952, 4.281, 22.598], [3.002, 6.033, 24.552], [2.999, 2.536, 24.56], [9.619, 6.027, 23.085], [6.28, 10.028, 17.273], [8.771, 3.314, 15.395], [4.119, 6.09, 21.003], [9.615, 9.53, 23.088], [6.95, 0.773, 24.188], [4.132, 9.528, 21.053], [5.808, 6.027, 24.608], [4.369, 6.03, 23.079], [9.411, 5.886, 20.772], [0.231, 4.278, 22.8], [1.588, 9.468, 20.917], [9.421, 9.515, 20.999], [1.706, 4.281, 24.186], [4.364, 9.531, 23.086], [5.804, 9.526, 24.614], [2.952, 0.787, 22.604], [7.154, 9.935, 15.693], [1.705, 8.68, 14.953], [6.609, 4.92, 16.041], [4.599, 7.822, 19.173], [2.396, 9.003, 18.715], [2.145, 3.035, 15.052], [6.366, 9.574, 12.222], [6.89, 6.169, 20.727], [10.277, 8.389, 11.94], [0.371, 0.431, 14.837], [0.038, 2.582, 19.068], [8.189, 5.338, 12.715], [1.737, 0.089, 9.418], [7.761, 8.085, 15.642], [8.464, 5.957, 14.358], [2.053, 8.322, 16.787], [5.6, 9.3, 14.647], [1.372, 1.098, 19.399], [8.818, 10.492, 16.408], [1.71, 6.223, 20.01], [7.779, 6.329, 16.384], [3.507, 1.727, 15.657], [1.119, 3.494, 20.278], [5.548, 6.97, 13.328], [6.893, 2.9, 15.555], [9.006, 3.683, 12.288], [0.926, 4.969, 14.385], [6.523, 4.285, 19.028]]}, "structure_after_r2SCAN": {"cell_angstrom": [10.5, 10.5, 30.0], "elements": "O O Si O O Si O O O O Si Si O Si O O Si Si Si O Si O O O Si Si O O O O Si Si O O O O Si O O O O O Si O Si Si O Si O O O O Si O O O O O O O O Si O Si Si Si O O Si O O O O O Hf O O O O O O Hf Hf Hf Hf O Hf Hf O O O O O O O Hf O Hf O O O O O O Hf O Hf Hf O O Hf O Hf O O O O O Hf Hf Hf O O Hf O O O Hf O O O Hf Hf O O Hf O O O O Hf Hf O O Nb O O O O O O O Nb O Nb Nb O O O Nb O O O O Ta Ta O O Nb O O O", "tags": "1001110011011110011100101001010001101000000101000011000101100111111101012112212121111221111122222121122112221122212211111111222211122122121122221111111111111111111111111111", "positions_angstrom": [[2.298, 3.534, 12.314], [4.109, 6.675, 7.512], [1.584, 4.051, 8.035], [8.412, 1.204, 11.441], [7.327, 6.074, 11.086], [1.928, 2.981, 10.834], [2.352, 7.379, 5.759], [8.678, 5.124, 7.652], [3.154, 2.011, 10.294], [0.462, 2.202, 10.94], [1.629, 8.667, 6.479], [5.626, 8.587, 13.248], [1.668, 6.65, 17.352], [1.489, 9.021, 9.563], [3.208, 0.48, 14.106], [1.655, 8.47, 8.106], [7.398, 9.168, 8.568], [2.528, 4.068, 13.854], [7.853, 10.161, 11.541], [4.332, 2.429, 17.313], [3.836, 0.393, 6.337], [2.869, 3.189, 7.567], [9.927, 2.398, 20.972], [0.127, 3.354, 7.871], [4.0, 8.582, 10.98], [7.943, 5.652, 6.288], [7.91, 9.407, 5.468], [10.509, 8.755, 10.155], [6.96, 10.434, 7.648], [2.446, 8.202, 10.598], [5.672, 6.67, 7.932], [6.789, 10.482, 6.027], [5.194, 10.15, 5.787], [4.278, 10.005, 10.219], [1.11, 9.714, 17.301], [5.534, 3.272, 6.693], [1.96, 9.997, 14.194], [0.074, 8.82, 5.991], [6.182, 8.06, 8.628], [6.534, 6.389, 6.6], [7.602, 4.289, 5.416], [2.514, 9.981, 6.085], [3.943, 3.288, 6.338], [3.954, 4.892, 13.875], [9.007, 8.393, 6.194], [10.776, 0.348, 16.468], [3.984, 0.674, 7.942], [2.973, 6.073, 6.506], [8.116, 2.613, 7.319], [3.692, 1.853, 5.583], [9.932, 6.618, 12.099], [1.765, 4.143, 9.682], [9.042, 3.619, 8.167], [3.614, 4.779, 5.684], [7.008, 1.477, 5.383], [4.93, 7.343, 10.534], [8.846, 6.849, 5.641], [7.697, 0.877, 14.748], [8.811, 3.258, 9.73], [8.65, 8.45, 7.792], [5.913, 5.393, 8.9], [3.368, 0.634, 9.461], [6.68, 4.528, 13.236], [9.362, 2.497, 11.07], [5.273, 5.345, 13.057], [5.816, 5.952, 10.482], [4.142, 8.764, 12.579], [4.937, 5.031, 11.476], [7.038, 2.917, 6.153], [7.832, 9.656, 10.012], [1.665, 5.462, 7.257], [4.274, 7.799, 16.712], [1.208, 5.934, 24.673], [10.35, 7.732, 19.117], [3.441, 4.389, 20.562], [8.848, 7.676, 22.664], [6.128, 0.68, 22.86], [4.488, 2.483, 20.838], [8.893, 2.424, 24.619], [3.91, -0.087, 16.592], [1.203, 2.435, 24.678], [5.004, 9.368, 17.95], [3.576, 7.797, 20.529], [0.613, 5.756, 18.952], [6.09, 5.92, 19.241], [1.201, 9.437, 24.68], [7.6, 4.175, 24.246], [8.85, 7.711, 20.542], [7.709, 9.298, 20.162], [7.088, 2.092, 17.308], [1.288, 9.412, 12.791], [9.879, 5.447, 16.845], [8.848, 4.173, 22.661], [8.893, 9.421, 24.625], [6.128, 4.18, 22.856], [2.35, 7.686, 24.25], [0.878, 0.682, 22.862], [3.616, 0.531, 20.589], [3.598, 7.692, 22.664], [4.623, 4.423, 18.978], [8.991, 9.354, 12.414], [8.848, 0.672, 22.666], [6.128, 7.683, 22.858], [9.783, 4.006, 19.047], [5.694, 2.577, 18.862], [0.876, 7.685, 22.864], [5.012, 2.431, 23.145], [7.599, 7.676, 24.249], [7.354, 6.628, 17.798], [1.376, 4.001, 17.917], [2.348, 0.685, 24.254], [8.898, 5.92, 24.619], [10.264, 2.43, 23.148], [7.353, 2.098, 20.356], [6.452, 2.428, 24.673], [3.644, 9.437, 24.624], [5.519, 2.244, 14.906], [4.999, 0.57, 19.103], [8.481, 4.037, 20.525], [0.915, 9.612, 19.434], [0.528, 3.805, 16.059], [9.998, 0.687, 19.113], [0.606, 1.847, 17.07], [8.579, 0.545, 20.56], [3.599, 4.183, 22.66], [3.649, 5.935, 24.614], [3.646, 2.438, 24.622], [10.266, 5.929, 23.147], [6.8, 9.697, 17.277], [9.285, 3.033, 15.474], [4.75, 5.982, 21.052], [10.262, 9.432, 23.151], [7.597, 0.675, 24.251], [4.752, 9.424, 21.105], [6.455, 5.929, 24.67], [5.016, 5.932, 23.142], [10.061, 5.824, 20.898], [0.878, 4.18, 22.862], [2.225, 9.37, 20.956], [10.075, 9.437, 21.072], [2.353, 4.183, 24.248], [5.011, 9.432, 23.149], [6.45, 9.428, 24.677], [3.599, 0.689, 22.667], [7.679, 9.69, 15.692], [2.128, 8.589, 14.987], [7.106, 4.584, 15.937], [5.129, 7.708, 19.183], [2.894, 8.823, 18.725], [2.565, 2.915, 15.057], [6.51, 9.546, 12.19], [7.543, 6.097, 20.602], [10.471, 8.353, 11.982], [0.759, 0.34, 14.921], [0.631, 2.472, 19.163], [8.365, 5.267, 12.587], [1.835, 0.078, 9.46], [8.353, 7.907, 15.547], [8.75, 5.756, 14.252], [2.501, 8.163, 16.806], [6.037, 9.148, 14.668], [1.97, 0.986, 19.459], [9.264, 10.361, 16.523], [2.318, 6.104, 20.051], [8.23, 6.079, 16.237], [3.973, 1.612, 15.671], [1.752, 3.382, 20.341], [5.744, 6.923, 13.291], [7.41, 2.612, 15.622], [9.183, 3.612, 12.25], [1.24, 4.836, 14.448], [7.066, 4.133, 19.074]]}, "run_times": ["melt and quench of 2 cells with the learned potential PET-MAD, 64 runs (172 atoms): 2,526 to 6,703 s each on 4 vCPUs (AMD EPYC, Intel Xeon).", "r²SCAN relaxation, 128 runs (172 atoms): 105 to 1,336 s each on 16 vCPUs (AMD EPYC, Intel Xeon).", "HSE06 single point, 4 runs (172 atoms): 536 to 884 s each on 16 vCPUs (AMD EPYC)."]}